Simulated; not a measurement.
{"formula": "HoFe6Sn6", "space_group": "Immm", "property": "electric field gradients and quadrupole couplings", "method": {"name": "r²SCAN", "program": "our DFT code", "known_error": "In our tests on 74 crystals, none a known magnet or with a U, 83 quadrupole couplings lay typically 10% from the measured ones, but small ones can be far off, and in four salts with nearly degenerate d orbitals Fe's Mössbauer splittings were mostly 1.6 to 3 times too large."}, "notes": ["The gradients are for atoms at rest. Vzz is the tensor's principal value of largest size. A site's number counts its element's sites in the structure's order.", "Spin–orbit coupling is left out, which can move the gradients at and beside Sn. In our tests it moved some heavy elements' by next to nothing, and Bi's in Bi₂Se₃ by over half.", "The gradients are those of the magnetic state, whose order, uneven filling of the orbitals or slight distortion can give a site a gradient or an asymmetry that the structure's symmetry forbids. Where it makes a site's atoms differ, the largest is given.", "In our tests on five metals of lanthanides with 4f in the core, each relaxed in both codes, our DFT code's and VASP's gradients at atoms other than the lanthanide and Pt differed by up to a quarter, and small ones and their asymmetries by more.", "The remaining notes are on the crystal's structure and ground state.", "Ho is calculated as trivalent, with its 4f electrons held in the core, so their moment and levels are left out. Its PAW file is pslibrary's, regenerated with an added f projector that was set by agreement with VASP.", "r²SCAN puts the magnetic metals Cr, Fe and Co too low in energy beside many of their compounds, so one that has been made can seem unstable, most of all where that element is among its competing phases. r²SCAN puts grey tin, the reference for Sn, about 0.1 eV per atom too far below white tin, the metal (against the real difference in Mehl et al., arXiv:2010.07168). So a metal's formation energy can be about 0.1 eV too high for each Sn atom, as our fit to measured intermetallics also finds, with a wide scatter. That changes its energy above the hull only where elemental Sn is a competing phase.", "r²SCAN can give a metal moments that are too large, or that the real one lacks, and can choose the wrong order."], "caution": "Some of these results are doubtful; see the notes after them.", "values": {"sites": {"Ho1": {"Vzz_1e21_V_per_m2": null}, "Ho2": {"Vzz_1e21_V_per_m2": null}, "Fe1": {"Vzz_1e21_V_per_m2": 3.22, "asymmetry": 0.7, "Vzz_axis": "along b"}, "Fe2": {"Vzz_1e21_V_per_m2": 3.28, "asymmetry": 0.3, "Vzz_axis": "along b"}, "Fe3": {"Vzz_1e21_V_per_m2": 3.52, "asymmetry": 0.7, "Vzz_axis": "along b"}, "Fe4": {"Vzz_1e21_V_per_m2": 3.31, "asymmetry": 0.69, "Vzz_axis": "along b"}, "Sn1": {"Vzz_1e21_V_per_m2": -4.16, "asymmetry": 0.09}, "Sn2": {"Vzz_1e21_V_per_m2": -13.2, "asymmetry": 0.17}, "Sn3": {"Vzz_1e21_V_per_m2": 17.4, "asymmetry": 0.81}, "Sn4": {"Vzz_1e21_V_per_m2": -20.8, "asymmetry": 0.0}, "Sn5": {"Vzz_1e21_V_per_m2": -13.7, "asymmetry": 0.07}, "Sn6": {"Vzz_1e21_V_per_m2": 19.7, "asymmetry": 0.99}, "Sn7": {"Vzz_1e21_V_per_m2": -21.5, "asymmetry": 0.15}, "Sn8": {"Vzz_1e21_V_per_m2": -4.25, "asymmetry": 0.13}}}, "structure": {"cell": {"a": 5.411, "b": 8.955, "c": 28.05}, "sites": [["Ho", "2a", 0, 0, 0], ["Ho", "4j", 0.5, 0, 0.1694], ["Fe", "4h", 0, 0.2541, 0.5], ["Fe", "8k", 0.25, 0.25, 0.25], ["Fe", "8l", 0, 0.2471, 0.1668], ["Fe", "16o", 0.2495, 0.2467, 0.0833], ["Sn", "4g", 0, 0.3354, 0], ["Sn", "4i", 0, 0, 0.112], ["Sn", "4i", 0, 0, 0.2238], ["Sn", "4i", 0, 0, 0.4448], ["Sn", "4j", 0.5, 0, 0.0563], ["Sn", "4j", 0.5, 0, 0.2804], ["Sn", "4j", 0.5, 0, 0.3903], ["Sn", "8l", 0, 0.1641, 0.3338]], "relaxed_in": "r²SCAN", "starting_structure": "a measured one from the Crystallography Open Database"}, "ground_state": {"method": "r²SCAN", "program": "our DFT code", "energy_above_hull_meV_per_atom": 64, "magnetic_order_without_4f_moments": "antiferromagnetic"}, "notes_on_the_results": {"notes": ["In 10²¹ V/m², Vzz comes out as −1.66 (asymmetry 0.16) at Ho1 and −2.13 (asymmetry 0.96) at Ho2. That isn't given as a value, since the 4f electrons are frozen as a round shell, which leaves out their own gradient.", "By Löwdin's projections, Fe2's d orbitals hold 6.81 electrons, and dxy + dx²−y² − (dxz + dyz)/2 − dz² is +0.02, with z along the axis of Vzz; Fe3's d orbitals hold 6.80 electrons, and dxy + dx²−y² − (dxz + dyz)/2 − dz² is +0.03, with z along the axis of Vzz; Fe4's d orbitals hold 6.80 electrons, and dxy + dx²−y² − (dxz + dyz)/2 − dz² is +0.02, with z along the axis of Vzz. These counts move charge from anions to cations, so they compare only between sites with like neighbours, and to about 0.03 electron. A positive imbalance makes Vzz more positive, but uneven p orbitals, which aren't counted, often outweigh it.", "At Sn1, Sn2, Sn3, Sn4, Sn5, Sn6, Sn7 and Sn8, a coarser mesh of k-points may change the gradient by up to a quarter, or by 0.04 × 10²¹ V/m² where it is small.", "Where the asymmetry is near 1, Vzz's sign and axis say little."]}, "run_times": {"this_property": ["Our DFT code, r²SCAN single point with electric field gradients (78 atoms, 80 k-points, spin-polarised): 8.7 min on 32 vCPUs (Intel Xeon).", "Our DFT code, r²SCAN single point with electric field gradients (78 atoms, 48 k-points, spin-polarised): 30 min on 16 vCPUs (Intel Xeon).", "Our DFT code, r²SCAN single point (78 atoms, 100 k-points, spin-polarised): 12 min on 32 vCPUs (Intel Xeon).", "Together these used 19 vCPU-hours."]}}